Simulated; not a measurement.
{"material": "amorphous Ge₅₅Zr₂₈Si₁₇ oxide", "family": "optical oxide films and glasses", "design": {"base": "Ge", "second": "Si", "second_percent": 17, "third": "Zr", "third_percent": 28, "fourth": null, "fourth_percent": 0}, "nominal_atomic_percent": {"Ge": 18.33, "O": 66.67, "Si": 5.67, "Zr": 9.33}, "method": "One cell of this glass, which learned potentials quenched from the melt and DFT then relaxed. One cell's values scatter about the glass's. Springs kept the hot anions from pairing. So fast a quench leaves more disorder than a real glass has, and the composition may really crystallise or unmix. VASP then calculated the cells in r²SCAN+rVV10 at one k-point, without spin. A cell counts as relaxed if no force is over 0.15 eV/Å. A learned potential proposes how the ions follow a strain or a field, and directions in which it slides are pinned. That can leave one cell's modulus a fifth too high. The moduli are Voigt's averages, an upper bound. Neighbours are counted within 1.32 times the cation's usual distance to its three nearest anions, and their means are over the cations. The mean bond length averages each kind of bond's median. The formation energy is from the elements' crystals and molecules, whose runs had their own cutoff and k-meshes, with no correction. The electrons' responses are plain r²SCAN's. The spectrum is of independent electrons on a finer mesh, with the empty bands raised by HSE06's shift. Tauc's line is fitted where α is 30,000 to 200,000 per cm, and no gap is given where it ends well below the cells' lowest transitions. The index is at 633 nm, from ε∞ in a finite field, with that spectrum's dispersion.", "check_against_measurements": {"summary": "Against measurements on dense films and bulk glasses of oxides and oxynitrides, this method's mean error, and its root-mean-square error in a change, were: density 1% low and 5% (45 cases); Young's modulus 18% low and 21% (29 cases); index 1% high and 3% (34 cases); dielectric constant κ 3% low and 37% (76 cases); Tauc gap 13% low and 23% (31 cases, and 1 with no value). Over amorphous materials of all sorts, they were 1% high and 2% for 50 bond lengths, and 1% high and 13% for 53 coordination numbers. No formation energy or thermal conductivity was compared.", "properties": {"density": {"bar": "met", "least_change_taken_as_resolved": "12%"}, "Young's modulus": {"bar": "missed, with an error in a change of 21% (23% among films), against a bar of 11% and 64% for predicting no change", "least_change_taken_as_resolved": "26%"}, "refractive index": {"bar": "missed, with an error in a change of 4.1% among films, against a bar of 3.5% and 19% for predicting no change", "least_change_taken_as_resolved": "7%"}, "dielectric constant κ": {"bar": "missed, with an error in a change of 37% (45% among films), against a bar of 15% and 90% for predicting no change", "least_change_taken_as_resolved": "57%"}, "Tauc gap": {"bar": "missed, with an error in a change of 23%, against a bar of 9% and 39% for predicting no change", "least_change_taken_as_resolved": "26%"}, "mean bond length": {"bar": "missed, with an error in a change of 2.7% among films, against a bar of 2% and 22% for predicting no change", "least_change_taken_as_resolved": "4%"}, "mean coordination number": {"bar": "missed, with an error in a change of 13% (15% among films), against a bar of 10% and 69% for predicting no change", "least_change_taken_as_resolved": "17%"}}}, "atoms_in_the_cell": {"Ge": 19, "O": 68, "Si": 5, "Zr": 10}, "density_g_per_cm3": 3.806, "youngs_modulus_gpa": 70.531, "mean_coordination": 4.559, "mean_bond_length_angstrom": 1.859, "formation_energy_ev_per_atom": -2.444, "bulk_modulus_gpa": 49.616, "shear_modulus_gpa": 27.92, "failures": [], "structure_from_the_learned_potential": {"cubic_cell_side_angstrom": 11.533, "positions_angstrom": {"Ge": [[10.589, 8.547, 5.653], [6.18, 6.259, 11.339], [8.56, 7.6, 7.636], [1.775, 9.767, 7.217], [5.06, 4.916, 8.789], [0.986, 5.758, 0.228], [8.126, 4.317, 1.676], [1.616, 11.328, 2.272], [11.157, 2.577, 4.013], [2.31, 4.476, 7.321], [6.133, 9.574, 0.034], [8.909, 10.575, 1.229], [5.544, 3.84, 3.854], [6.552, 5.692, 6.301], [4.575, 10.264, 2.968], [0.356, 0.061, 5.351], [5.686, 8.477, 7.32], [9.033, 1.695, 5.868], [3.74, 4.576, 1.319]], "O": [[1.687, 8.759, 3.716], [2.567, 2.916, 7.958], [2.272, 4.356, 5.569], [7.662, 10.384, 0.007], [11.051, 5.107, 0.998], [2.968, 6.81, 4.753], [3.543, 5.482, 8.102], [11.426, 7.163, 6.266], [8.545, 2.365, 7.409], [4.765, 5.839, 0.744], [5.769, 11.21, 3.82], [1.608, 0.029, 6.775], [6.416, 5.055, 4.691], [6.029, 1.296, 1.072], [10.174, 8.665, 4.012], [11.328, 10.105, 10.265], [1.622, 1.196, 1.247], [9.844, 0.415, 0.484], [2.919, 9.085, 6.093], [11.199, 2.3, 11.362], [6.562, 7.896, 0.181], [6.04, 4.439, 7.409], [5.33, 2.199, 4.241], [4.042, 4.514, 3.138], [10.233, 0.402, 5.888], [9.204, 8.891, 6.646], [8.793, 2.853, 0.979], [3.182, 11.306, 3.031], [2.218, 5.397, 1.71], [0.404, 11.05, 3.574], [0.801, 7.474, 0.977], [1.161, 1.183, 9.564], [5.266, 10.195, 10.158], [0.268, 9.829, 6.015], [5.045, 3.76, 10.054], [0.821, 6.754, 10.25], [5.063, 9.953, 1.346], [3.017, 10.454, 8.544], [0.232, 4.116, 3.414], [5.625, 9.861, 6.313], [9.772, 3.013, 4.956], [3.626, 1.297, 10.17], [0.871, 1.745, 4.861], [4.416, 8.314, 8.502], [9.988, 9.272, 1.404], [4.534, 1.03, 7.047], [10.66, 1.849, 2.519], [3.775, 2.977, 0.702], [4.324, 8.796, 3.84], [7.622, 1.241, 4.955], [6.799, 3.534, 2.561], [8.182, 6.208, 6.598], [7.141, 8.339, 8.304], [0.147, 6.483, 3.274], [8.267, 11.464, 2.558], [6.924, 1.677, 9.591], [9.325, 0.61, 9.099], [7.534, 5.287, 0.378], [3.033, 8.922, 10.695], [5.495, 7.069, 6.306], [9.745, 7.025, 8.757], [7.289, 0.141, 7.453], [9.248, 5.08, 2.797], [1.133, 8.632, 8.408], [5.937, 6.206, 9.622], [1.7, 4.305, 11.003], [0.771, 5.025, 7.856], [1.181, 9.973, 1.242]], "Si": [[10.151, 1.961, 1.009], [10.854, 5.271, 2.595], [2.953, 8.416, 4.622], [7.967, 1.202, 8.451], [3.942, 9.474, 9.502]], "Zr": [[10.92, 0.452, 10.145], [5.964, 0.231, 5.993], [0.12, 6.815, 8.244], [1.915, 2.321, 11.162], [6.781, 1.205, 2.875], [0.053, 8.629, 2.581], [2.049, 5.375, 3.93], [2.944, 1.052, 8.189], [5.394, 1.966, 10.828], [1.095, 8.788, 10.929]]}}, "structure_relaxed_by_dft": {"cubic_cell_side_angstrom": 11.538, "positions_angstrom": {"Ge": [[10.585, 8.553, 5.656], [6.18, 6.261, 11.335], [8.551, 7.625, 7.654], [1.768, 9.766, 7.232], [5.044, 4.92, 8.794], [0.991, 5.765, 0.238], [8.126, 4.32, 1.682], [1.625, 11.332, 2.268], [11.18, 2.583, 4.019], [2.307, 4.479, 7.328], [6.138, 9.582, 0.029], [8.928, 10.588, 1.223], [5.541, 3.827, 3.87], [6.55, 5.694, 6.311], [4.579, 10.258, 2.969], [0.366, 0.056, 5.348], [5.672, 8.493, 7.317], [9.044, 1.7, 5.865], [3.737, 4.574, 1.31]], "O": [[1.686, 8.765, 3.733], [2.602, 2.936, 7.999], [2.285, 4.336, 5.573], [7.676, 10.383, 0.004], [11.053, 5.112, 1.006], [2.969, 6.806, 4.776], [3.526, 5.504, 8.115], [11.427, 7.169, 6.28], [8.552, 2.366, 7.411], [4.762, 5.842, 0.736], [5.781, 11.21, 3.809], [1.614, 0.03, 6.778], [6.423, 5.049, 4.698], [6.044, 1.284, 1.067], [10.182, 8.674, 4.009], [11.355, 10.139, 10.28], [1.632, 1.191, 1.235], [9.852, 0.432, 0.47], [2.917, 9.085, 6.109], [11.223, 2.315, 11.362], [6.562, 7.901, 0.183], [6.01, 4.429, 7.403], [5.325, 2.177, 4.25], [4.044, 4.505, 3.137], [10.243, 0.404, 5.882], [9.189, 8.904, 6.639], [8.808, 2.861, 0.983], [3.188, 11.308, 3.044], [2.221, 5.409, 1.718], [0.411, 11.056, 3.571], [0.803, 7.48, 0.971], [1.168, 1.198, 9.561], [5.264, 10.212, 10.161], [0.262, 9.835, 6.029], [5.032, 3.765, 10.068], [0.816, 6.757, 10.253], [5.056, 9.96, 1.339], [3.007, 10.457, 8.563], [0.245, 4.124, 3.415], [5.597, 9.876, 6.305], [9.788, 3.024, 4.957], [3.635, 1.282, 10.172], [0.894, 1.742, 4.859], [4.409, 8.318, 8.509], [10.018, 9.289, 1.395], [4.536, 1.034, 7.054], [10.682, 1.858, 2.515], [3.782, 2.963, 0.711], [4.327, 8.791, 3.845], [7.63, 1.249, 4.948], [6.794, 3.531, 2.561], [8.178, 6.216, 6.627], [7.127, 8.373, 8.314], [0.145, 6.495, 3.28], [8.291, 11.475, 2.561], [6.932, 1.682, 9.595], [9.319, 0.592, 9.093], [7.544, 5.3, 0.383], [3.048, 8.908, 10.715], [5.49, 7.074, 6.31], [9.744, 7.062, 8.777], [7.272, 0.15, 7.45], [9.252, 5.074, 2.811], [1.125, 8.628, 8.427], [5.948, 6.205, 9.614], [1.73, 4.32, 11.02], [0.746, 5.005, 7.839], [1.2, 9.968, 1.245]], "Si": [[10.172, 1.974, 1.005], [10.858, 5.278, 2.605], [2.954, 8.413, 4.634], [7.966, 1.202, 8.449], [3.941, 9.476, 9.514]], "Zr": [[10.926, 0.469, 10.133], [5.959, 0.243, 5.979], [0.105, 6.802, 8.256], [1.93, 2.324, 11.158], [6.792, 1.203, 2.872], [0.059, 8.628, 2.586], [2.063, 5.368, 3.935], [2.941, 1.053, 8.19], [5.397, 1.959, 10.83], [1.099, 8.793, 10.927]]}}, "run_times": ["melt and quench on the learned potential PET-MAD-S 1.6 (with VASP's single points, to correct its pressure), 6 runs (99 to 102 atoms): 6,003 to 13,571 s each on 4 vCPUs (AMD EPYC).", "r²SCAN+rVV10 relaxation in VASP, 6 runs (99 to 102 atoms): 756 to 1,842 s each on 16 vCPUs (AMD EPYC, Intel Xeon).", "r²SCAN response to a field in VASP, 4 runs (99 to 102 atoms): 1,855 to 2,905 s each on 16 vCPUs (AMD EPYC, Intel Xeon).", "r²SCAN+rVV10 force constants in VASP, 4 runs (99 to 102 atoms): 1,032 to 1,454 s each on 16 vCPUs (AMD EPYC).", "r²SCAN+rVV10 elastic constants in VASP, 6 runs (99 to 102 atoms): 1,416 to 2,978 s each on 16 vCPUs (AMD EPYC, Intel Xeon).", "HSE06 levels in VASP, 4 runs (99 to 102 atoms): 261 to 354 s each on 16 vCPUs (AMD EPYC, Intel Xeon).", "r²SCAN optical spectrum in VASP, 4 runs (99 to 102 atoms): 711 to 1,590 s each on 16 vCPUs (AMD EPYC, Intel Xeon).", "r²SCAN response to a field in VASP (again, by damped steps, as the Born charges had missed their sum rule), 3 runs (99 to 102 atoms): 1,853 to 3,643 s each on 16 vCPUs (AMD EPYC, Intel Xeon)."]}